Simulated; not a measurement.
{"formula": "SnTe", "space_group": "R3m", "property": "orbital make-up of the electronic states", "method": {"name": "r²SCAN+rVV10, with Löwdin's projections of the states", "program": "our DFT code", "known_error": "In our tests on 61 crystals, our DFT code and VASP agreed within 0.05 eV on a centre and 1 point on a share nine times in ten, but another choice of orbitals often changes a share by 10 to 60% of itself, and typically moves a centre by 0.1 eV, or by 0.3 for an early metal's d and 0.7 for a metal's p."}, "notes": ["Our DFT code projects the states on free atoms' orbitals, made orthogonal by Löwdin's method, and our own script averages over energy, so counts and shares are approximate.", "A shell's centre is the mean energy of the middle 80% of its filled states, over all its element's atoms, and its marks are the means around their 10% and 90% points. Its count includes its share of the bonds, so a formally empty shell has one too.", "Energies are from the valence-band top, and states are counted down to −17 eV. A shell may have gaps between its marks, so its centre is a mean and needn't be a level. Weight in a distant band can pull a mark far out, and the centre too.", "The shares of the highest filled and the lowest empty state are means over any states that are degenerate with them. Those within 0.3 eV can differ, since a flatter band nearby can outweigh that state.", "The rest of the states lies in shells that aren't named, such as most elements' outer s, or in no orbital, as between the atoms.", "These states are calculated without spin–orbit coupling, which would split Sn 5p and Te 5p, and could mix or swap the make-up of the band edges.", "The remaining notes are on the crystal's structure and ground state.", "The ground state's two gaps alone don't show whether spin–orbit coupling has inverted the bands.", "With spin–orbit coupling a gap in r²SCAN+rVV10 is usually too narrow, unless the bands are inverted, so it needn't be nearer the real one than the gap without."], "caution": "The crystal's structure or ground state is in some doubt; see the notes after the results.", "structure": {"cell": {"a": 4.469, "c": 11.078}, "sites": [["Sn", "3a", 0, 0, 0], ["Te", "3a", 0, 0, 0.4852]], "relaxed_in": "r²SCAN+rVV10", "starting_structure": "a calculated one from the Open Quantum Materials Database"}, "values": {"filled_shells": {"Sn 5s": {"electrons_per_atom": 1.9, "centre_eV": -6.61, "lower_mark_eV": -9.6, "upper_mark_eV": -1.4}, "Sn 5p": {"electrons_per_atom": 2.0, "centre_eV": null, "lower_mark_eV": null, "upper_mark_eV": -1.5}, "Te 5s": {"electrons_per_atom": 1.8, "centre_eV": -11.77, "lower_mark_eV": -12.6, "upper_mark_eV": -7.9}, "Te 5p": {"electrons_per_atom": 4.3, "centre_eV": -3.28, "lower_mark_eV": -6.8, "upper_mark_eV": -1.3}}, "shares_within_0.3_eV_of_the_valence_band_top_percent": {"Te 5p": 37, "Sn 5p": 30, "Sn 5s": 24, "Te 5s": 6, "the rest": 3}, "shares_within_0.3_eV_of_the_conduction_band_bottom_percent": {"Sn 5p": 72, "Te 5s": 15, "Te 5p": 7, "Sn 5s": 1, "the rest": 4}, "shares_of_the_highest_filled_state_percent": {"Te 5p": 42, "Sn 5s": 27, "Sn 5p": 23, "Te 5s": 5, "the rest": 3}, "shares_of_the_lowest_empty_state_percent": {"Sn 5p": 69, "Te 5s": 19, "Te 5p": 5, "Sn 5s": 3, "the rest": 4}}, "ground_state": {"method": "r²SCAN+rVV10", "program": "our DFT code", "energy_above_hull_meV_per_atom": 0, "magnetic_order": "none"}, "notes_on_the_results": {"notes": ["Part of Sn 5p lies far down, among the s bands, which pull its lower mark down to −10.9 eV, and can pull its centre too, which comes out at −4.09 eV, so neither is given as a value.", "The remaining notes are on the crystal's structure and ground state.", "In r²SCAN+rVV10, a gap as narrow as this crystal's is often half the real one, or less."]}, "run_times": {"this_property": ["Our DFT code, r²SCAN+rVV10 single point with density of states (2 atoms, 8×8×8 k-mesh, 15×15×15 k-mesh for the density of states): 10 s on 4 vCPUs (AMD EPYC)."]}}